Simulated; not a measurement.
{"formula": "FeInF6", "space_group": "P-31c", "property": "magnetic ordering temperature, exchange couplings and magnons", "method": {"name": "r²SCAN+U (U = 2.5 eV on Fe) fit to collinear orders' energies, with a classical Monte Carlo", "program": "The DFT code and UppASD 6.0.2", "known_error": "On oxides and fluorides with a U it was mostly too low, and came within a quarter of the measured ordering temperature for 7 of 9 in our first test but only 1 of 11 in a second, where it gave 0.1 to 2 times the measured one, and it was far too high for a ferromagnetic iodide."}, "notes": ["These values belong to the calculated collinear order, which may well not be the real one, and another order would have others.", "The couplings are from the energies of collinear orders, with the relaxed crystal held. 10 runs were made, in cells of up to 32 atoms. The k-meshes have 24 to 48 points.", "The model leaves out anisotropy, which can hold a collinear order against a small gain.", "The Curie–Weiss temperature is much rougher than an ordering temperature, and can have the wrong sign where couplings compete.", "A coupling's neighbours are the number of such pairs that an atom of its first site has, on average.", "With the same couplings, quantum spins S would have mean-field and Curie–Weiss temperatures (S + 1)/S times as large as these classical ones.", "With a U the couplings and magnons may still be too strong. Classical spins order too low, which can hide that in the temperature.", "The remaining notes are on the crystal's structure and ground state.", "In our tests on five chlorides and bromides, the gap in r²SCAN with a U was up to 1.5 eV too narrow. We have tested no fluoride, whose gap may be several eV too narrow.", "r²SCAN+U can choose the wrong magnetic order, or give one to a crystal that really has none."], "caution": "Some of these results are doubtful; see the notes after them.", "values": {"neel_temperature_K": null, "mean_field_temperature_K": null, "curie_weiss_temperature_K": -19, "model_keeps_the_order": false, "magnon_bandwidth_meV": null, "mean_spins_with_what_they_induce_μB": {"Fe": 5.0}, "chief_couplings": [{"pair": "Fe–Fe", "distance_Å": 5.05, "neighbours": 6, "spins": "parallel", "J_meV": -0.26}, {"pair": "Fe–Fe", "distance_Å": 5.57, "neighbours": 6, "spins": "opposed", "J_meV": -0.58}, {"pair": "Fe–Fe", "distance_Å": 7.52, "neighbours": 6, "spins": "opposed", "J_meV": 0.01}]}, "structure": {"cell": {"a": 5.055, "c": 9.48}, "sites": [["Fe", "2c", "1/3", "2/3", 0.25], ["In", "2b", 0, 0, 0], ["F", "12i", 0.0331, 0.3484, 0.1292]], "relaxed_in": "r²SCAN+U (U = 2.5 eV on Fe)", "starting_structure": "a calculated one from the Alexandria database"}, "ground_state": {"method": "r²SCAN+U", "program": "dft", "energy_above_hull_meV_per_atom": 13, "magnetic_order": "antiferromagnetic"}, "notes_on_the_results": {"notes": ["They are fitted to E = −Σ J e·e over pairs of unit vectors, so a positive J favours parallel spins. There are 3 couplings, out to 7.5 Å, which take in those of longer bonds. The fit misses the energies by 0.00 meV per spin, where those energies span 3.4 meV per spin.", "All of one atom's couplings add up to: Fe +1.87 meV. In such a sum each counts as positive where it favours this order. In the model, parallel spins lie 3.4 meV per spin above this order, with the structure held.", "Cooled in UppASD, the model ends in a spiral or canted state, 0.10 meV per spin below this order. That gain is 9.4% of the cooled state's energy. In that state the Fe–Fe pairs at 5.05 Å that are parallel in this order have a mean cosine of +0.24, and the Fe–Fe pairs at 5.57 Å that are opposed in this order have a mean cosine of −0.70.", "In a classical Monte Carlo (UppASD) the cooled state orders at 2.7 K, against 8.0 K in mean field. Since that state isn't the collinear order that was calculated, neither of its temperatures is given as a value. In one direction the order has next to no stiffness, so the Monte Carlo's figure depends much on the shape of the sample that was simulated, and isn't given as a value."]}, "run_times": {"this_property": ["r²SCAN+U single point, 2 runs (16 atoms, 48 k-points, spin-polarised): 11 to 15 s each on 4 vCPUs (AMD EPYC).", "r²SCAN+U single point, 8 runs (32 atoms, spin-polarised): from 7 s to 16 s (both of those: 24 k-points) on 16 vCPUs (AMD EPYC), summing to 82 s.", "UppASD, classical Heisenberg Monte Carlo temperature scan with the model's ground state (2 spins and 18 couplings per cell, supercells of some thousands of spins): 36 s on 16 vCPUs (Intel Xeon).", "Together these used 33 vCPU-minutes."]}}